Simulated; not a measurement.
{"formula": "MgHfAgIn", "space_group": "P4mm", "property": "electric field gradients and quadrupole couplings", "method": {"name": "r²SCAN", "program": "dft", "known_error": "In our tests on 74 crystals, 83 quadrupole couplings of various elements lay typically 10% from the measured ones, and within 25% four times in five, though small ones can be far off."}, "notes": ["The gradients are for atoms at rest. Vzz is the tensor's principal value of largest size. A coupling is the size of eQVzz/h, for the isotope's tabulated quadrupole moment Q (Stone, IAEA, INDC(NDS)-0833, 2021).", "Spin–orbit coupling is left out, which can move the gradients at and beside Hf and In. In our tests it moved some heavy elements' by next to nothing, and Bi's in Bi₂Se₃ by over half."], "caution": "Some of these results are doubtful; see the notes after them.", "structure": {"cell": {"a": 3.193, "c": 7.899}, "sites": [["Mg", "1a", 0, 0, 0], ["Hf", "1a", 0, 0, 0.4593], ["Ag", "1b", 0.5, 0.5, 0.2147], ["In", "1b", 0.5, 0.5, 0.7262]], "relaxed_in": "r²SCAN", "starting_structure": "a calculated one from the Alexandria database"}, "values": {"sites": {"Mg": {"Vzz_1e21_V_per_m2": 0.13, "asymmetry": 0.0, "isotope": "25Mg", "quadrupole_coupling_size_MHz": 0.627, "highest_NQR_line_MHz": 0.188}, "Hf": {"Vzz_1e21_V_per_m2": 11.4, "asymmetry": 0.0, "isotope": "177Hf", "quadrupole_coupling_size_MHz": 932, "highest_NQR_line_MHz": 200}, "Ag": {"Vzz_1e21_V_per_m2": 1.15, "asymmetry": 0.0}, "In": {"Vzz_1e21_V_per_m2": -6.37, "asymmetry": 0.0, "Vzz_axis": "along c", "isotope": "115In", "quadrupole_coupling_size_MHz": 119, "highest_NQR_line_MHz": 19.8}}}, "ground_state": {"method": "r²SCAN", "program": "dft", "energy_above_hull_meV_per_atom": 97, "magnetic_order": "none"}, "notes_on_the_results": {"notes": ["By Löwdin's projections, In's p orbital along the axis of Vzz holds 1.11 electrons, and the two across it 0.80 each on average. These counts move charge from anions to cations, so they compare only between sites with like neighbours, and to about 0.03 electron. In our tests such counts followed large changes of a gradient, but not always those of about 10%.", "At Mg, Hf and Ag, a coarser mesh of k-points may change the gradient by up to a quarter, or by 0.04 × 10²¹ V/m² where it is small."]}, "run_times": {"this_property": ["r²SCAN single point with electric field gradients (4 atoms, 12,500 k-points): 42 s on 16 vCPUs (Intel Xeon).", "r²SCAN single point with electric field gradients (4 atoms, 4,732 k-points): 30 s on 4 vCPUs (AMD EPYC).", "r²SCAN single point (4 atoms, 2,700 k-points): 25 s on 4 vCPUs (AMD EPYC).", "Together these used 15 vCPU-minutes."]}}